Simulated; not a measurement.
{"formula": "Ba2Ag2CuMgF14", "space_group": "C2/c", "property": "refractive index and optical absorption", "method": {"name": "r²SCAN by independent particles, moved to HSE06's gap, without excitons, local fields, phonons or spin–orbit coupling", "program": "dft", "known_error": "We have no test on magnets, and in our tests on 54 other crystals with direct gaps over 1.2 eV, it missed the refractive index measured below the gap by 3% on average."}, "notes": ["HSE06 can hold up moments and open a false gap in a compound of more than divalent copper that is really a metal.", "The onsets share the error of HSE06's gap. In our tests on 44 magnetic insulators of 3d metals, HSE06 missed the measured gap, mostly an edge of absorption, by 0.7 eV on average, and was usually too wide.", "The remaining notes are on the crystal's structure and ground state.", "r²SCAN can choose the wrong magnetic order, or give one to a crystal that really has none."], "caution": "Some of these results are doubtful; see the notes after them.", "structure": {"cell": {"a": 13.804, "b": 5.258, "c": 14.912, "beta": 90.15}, "sites": [["Ag", "8f", 0.113, 0.4816, 0.1274], ["Ba", "8f", 0.1884, 0.4312, 0.379], ["Cu", "4a", 0, 0, 0], ["Mg", "4e", 0, 0.948, 0.25], ["F", "8f", 0.0183, 0.3673, 0.8312], ["F", "8f", 0.0395, 0.0889, 0.3823], ["F", "8f", 0.0731, 0.3044, 0.0036], ["F", "8f", 0.1122, 0.175, 0.224], ["F", "8f", 0.1194, 0.1847, 0.5421], ["F", "8f", 0.1769, 0.3006, 0.7279], ["F", "8f", 0.2482, 0.0834, 0.9178]], "relaxed_in": "r²SCAN", "starting_structure": "a calculated one from the Materials Project"}, "values": {"refractive_index_at_long_wavelengths": 2.96, "electronic_permittivity": 8.78, "refractive_index_at_589_nm": 1.7, "refractive_index_at_589_nm_by_polarisation": {"along b": 1.44, "at 41° from c": 1.69, "at 41° from a": 1.95}, "birefringence_at_long_wavelengths": 1.558, "birefringence_at_589_nm": 0.51, "abbe_number": null, "onset_of_direct_absorption_at_1_per_μm_eV": 0.68, "onset_above_band_gap_eV": 0.0, "onset_of_direct_absorption_at_10_per_μm_eV": 0.68, "direct_absorption_at_589_nm_per_μm": 1.7, "efficiency_of_an_ideal_solar_cell_0.5_μm_thick_by_direct_absorption_percent": 18.9}, "ground_state": {"method": "r²SCAN", "program": "dft", "energy_above_hull_meV_per_atom": 68, "magnetic_order": "antiferromagnetic"}, "notes_on_the_results": {"notes": ["Every transition is moved up by 0.48 eV, which makes the least direct gap 0.68 eV, as in HSE06. That is also its band gap.", "The transition across r²SCAN's least direct gap is weak: its Kane energy 2|p|²/m is 0.03 eV, as a mean over polarisations. Several states lie at each end, and the Kane energy is summed over those at one end. No transition at that point up to 3.0 eV higher has a mean Kane energy of 1 eV. But absorption is strong just above that gap, so the transition across the least direct gap doesn't describe the edge.", "The polarisations' onsets lie close together: their spread, from where one reaches 1 per μm to where all do, is 0.03 eV.", "Up to 8 eV, the mean ε₂, smoothed by 0.1 eV, has 5 peaks, of which the lowest in energy and the most prominent are 23 at 0.7 eV, 0.45 at 1.3 eV, 0.73 at 1.9 eV and 2.9 at 3.5 eV.", "Light of 589 nm lies above the direct gap, so the index there is the real part of a complex one, which we haven't tested and which can change fast with the wavelength. The mean index doesn't rise from 656 nm to 486, where it is 1.94 and 1.92, so it has no Abbe number.", "Sunlight (AM1.5G) offers 61.1 mA/cm² above the band gap of 0.68 eV, of which a film 500 nm thick on a mirror, with no reflection at its front, absorbs 51.3. With only the radiative loss of a perfect absorber with that gap, a film's efficiency would be 18.9%. That is as uncertain as the absorption near the edge.", "The shift exceeds the gap that it corrects, so the strength of the absorption near the edge is uncertain. Where that absorption is strong, the index is uncertain too, even at long wavelengths. In a magnet one shift for all transitions is crude, and those within an ion's own shell, which colour many such crystals, are missing.", "The remaining notes are on the crystal's structure and ground state.", "The crystal's relaxation began in space group P-1 with 40 atoms in the primitive cell, and ended within 0.03 Å of the higher symmetry of space group C2/c.", "Without a U, the gap in r²SCAN of a compound with moments on an open d shell can be several times too narrow."]}, "run_times": {"this_property": ["HSE06 single point with band energies, 3 runs (80 atoms, 6 k-points, spin-polarised): from 3.8 min to 4.6 min (both of those: bands at 3 k-points) on 32 vCPUs (Intel Xeon), summing to 13 min.", "PBEsol+U single point, 2 runs (80 atoms, 4 k-points, spin-polarised): 9 to 12 s each on 16 vCPUs (AMD EPYC).", "PBEsol+U search for the lowest filling of the orbitals (80 atoms, 4 k-points, spin-polarised, light settings): 42 s on 16 vCPUs (Intel Xeon).", "r²SCAN single point with independent-particle optics (80 atoms, 96 k-points, 48-point k-mesh for the optics, 643 bands, k·p interpolation between the k-points, spin-polarised): 18 min on 16 vCPUs (Intel Xeon).", "r²SCAN single point with independent-particle optics (80 atoms, 96 k-points, 1 k-point for the optics, 130 empty bands, spin-polarised): 4.0 min on 32 vCPUs (AMD EPYC).", "Together these used 14 vCPU-hours."]}}